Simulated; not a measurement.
{"formula": "ZnS", "space_group": "P3m1", "property": "Bader charges", "method": {"name": "r²SCAN, with Bader's analysis of the density", "program": "our DFT code", "known_error": "In our tests on over 100 crystals, our DFT code's and VASP's mean charges of an element differed by 0.01 e in the median, and by about 0.3 e at most, in perchlorates, where our DFT code's match a calculation with all the electrons."}, "notes": ["A Bader charge is not an oxidation state: in a salt it's usually smaller, and in an alloy it also counts how the atoms share the space.", "Our own script averages the atoms' charges, and gives any maximum of the density on a bond between two like atoms of a non-metal or metalloid to those atoms.", "The remaining notes are on the crystal's structure and ground state.", "The gap in r²SCAN is typically 20 to 30% too narrow, by our tests."], "values": {"mean_charges_e": {"Zn": 0.97, "S": -0.97}, "mean_basin_volumes_Å3": {"Zn": 13.1, "S": 26.1}}, "structure": {"cell": {"a": 3.809, "c": 43.621}, "sites": [["Zn", "1a", 0, 0, 0], ["Zn", "1a", 0, 0, 0.143], ["Zn", "1a", 0, 0, 0.286], ["Zn", "1a", 0, 0, 0.5715], ["Zn", "1a", 0, 0, 0.7145], ["Zn", "1b", "1/3", "2/3", 0.0714], ["Zn", "1b", "1/3", "2/3", 0.2145], ["Zn", "1b", "1/3", "2/3", 0.4288], ["Zn", "1b", "1/3", "2/3", 0.643], ["Zn", "1b", "1/3", "2/3", 0.8572], ["Zn", "1c", "2/3", "1/3", 0.3573], ["Zn", "1c", "2/3", "1/3", 0.5002], ["Zn", "1c", "2/3", "1/3", 0.7858], ["Zn", "1c", "2/3", "1/3", 0.9287], ["S", "1a", 0, 0, 0.0535], ["S", "1a", 0, 0, 0.1966], ["S", "1a", 0, 0, 0.3395], ["S", "1a", 0, 0, 0.625], ["S", "1a", 0, 0, 0.7679], ["S", "1b", "1/3", "2/3", 0.125], ["S", "1b", "1/3", "2/3", 0.2681], ["S", "1b", "1/3", "2/3", 0.4824], ["S", "1b", "1/3", "2/3", 0.6966], ["S", "1b", "1/3", "2/3", 0.9108], ["S", "1c", "2/3", "1/3", 0.4108], ["S", "1c", "2/3", "1/3", 0.5537], ["S", "1c", "2/3", "1/3", 0.8393], ["S", "1c", "2/3", "1/3", 0.9822]], "relaxed_in": "r²SCAN", "starting_structure": "a calculated one from the Materials Project"}, "ground_state": {"method": "r²SCAN", "program": "our DFT code", "energy_above_hull_meV_per_atom": 0, "magnetic_order": "none"}, "run_times": {"this_property": ["Our DFT code, r²SCAN single point with Bader charges (28 atoms, 100 k-points): 18 s on 16 vCPUs (AMD EPYC)."]}}